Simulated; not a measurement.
{"formula": "CaTa2O6", "space_group": "Pnma", "property": "barrier to an ion's migration", "of": {"ion": "Ca", "charge": 2, "mechanism": "vacancy", "path": "the easiest"}, "method": {"name": "r²SCAN in a supercell, on paths from nudged elastic bands in the learned potential PET-MAD", "program": "The DFT code, with UPET 0.3.1 and ASE 3.30 for the paths", "known_error": "For doubly charged ions in crystals without moments we have compared only four barriers with measurements, which plain r²SCAN missed by 0.1 to 0.3 eV, three of them too low; the highest of those barriers is about 2.7 eV."}, "notes": ["The barrier is the least energy, above the lowest form of one isolated vacancy, at which the hops that were found join into an endless path. The energy to make the vacancy, its binding to other defects, and zero-point motion are left out.", "The supercell has 72 atoms and repeats every 9.2 Å, with the crystal's lattice held. The vacancy is made by removing Ca²⁺, against a uniform background charge, so no polaron goes with it.", "The potential's own figures and the size corrections come from structures that the learned potential PET-MAD relaxed and DFT didn't. The potential was trained on r²SCAN, and has no notion of charge.", "Each energy has its own size correction, for the strain between the defect and its periodic copies, which the potential finds in a cell of 288 atoms. By a sum over point charges, the charge's interaction with its copies makes the barrier too high by about 1.3 eV divided by the static permittivity, which wasn't calculated.", "Fixed settings of the search for hops, unless a run says otherwise: BFGS relaxes the defect's forms to 0.015 eV/Å or for 150 steps, whichever comes first. Each hop is first relaxed halfway along, in up to 5 of the roomiest ways past the atoms in between. Only hops that may bear on a barrier, and a few more, get a band, by one of those ways. Another way gets one only if its middle lies below that band's top, so a lower way can be missed. A band starts with 5 to 9 images between its ends, and has springs of 1 eV/Å² and the improved tangent. FIRE moves it to 0.3 eV/Å or for 25 steps, and then, with its top image climbing and looser limits for the others, to 0.04 eV/Å or for 80 steps. A band that passes a resting place is split there. A top image that hasn't settled is then moved on its own, by BFGS. A hop is given up if its ends relax to other places, if over 0.12 eV/Å is left on its top image, or if an atom jumps over 2.2 Å between images. In a larger cell BFGS relaxes each form and saddle to 0.01 eV/Å or for 110 steps, with a saddle kept from moving along its unstable mode, or along its band if none is found. It counts as lost there if its fastest atom's distance to one of its 4 nearest neighbours changes by over 0.3 Å. Any band still running 120 minutes into the search is stopped, and so is any relaxation at 180 minutes.", "Fixed settings of the denser bands in PET-MAD: up to 12 hops that still have no saddle, and may decide the easiest path or the barrier that was asked for, get such bands from two starts, and keep the lower. Those have 7 to 35 images between their ends, whatever number the run has set, and springs of 5 eV/Å². FIRE moves them whole for up to 250 steps, and only then do their top images climb, by BFGS. They are given up 220 minutes into the search, and in this potential the search's other two limits on time are 180 minutes longer than usual.", "Fixed settings of DFT's correction of a hop: it takes up to 10 quasi-Newton steps, which start from the potential's force constants and move no atom over 0.2 Å. They end once the next is predicted to change the energy by under 0.02 eV, or 0.06 after the last that is allowed, and that change is added. A saddle whose first forces reach 0.15 eV/Å (rms) is also tested by a step off it, if any step is left.", "The values leave out spin–orbit coupling.", "The remaining notes are on the crystal's structure and ground state.", "In a wide-gap oxide of Ti, V, Nb, Ta, Mo or W, the gap in r²SCAN is typically 0 to 15% below the measured edge of absorption, by our tests."], "caution": "Some of these results are doubtful; see the notes after them.", "values": {"barrier_eV": 3.06, "path_crosses_the_crystal": "along b", "hops_calculated_in_DFT": [{"between": "two Ca sites", "length_Å": 3.89, "saddle_above_the_lowest_form_eV": 3.06}], "neighbours_of_the_moving_ion": {"at_the_limiting_saddle": "2 O at 2.02 Å", "nearest_other_atom_there": "O at 2.42 Å", "nearest_O_there_had_they_not_moved": "1.51 Å", "nearest_O_when_it_is_on_its_lattice_site": "8 at 2.41 to 2.54 Å"}, "size_correction_in_the_barrier_eV": -0.44, "by_the_learned_potential_alone": {"barrier_eV": 3.0, "energies_along_the_limiting_hop_without_size_correction_eV": [0.0, 0.48, 1.57, 2.79, 3.44, 2.79, 1.58, 0.49, 0.02], "limiting_hop_bows_by_Å": 0.1}}, "structure": {"cell": {"a": 11.095, "b": 7.505, "c": 5.362}, "sites": [["Ca", "4c", 0.0418, 0.25, 0.0417], ["Ta", "8d", 0.1412, 0.5056, 0.5378], ["O", "4c", 0.1448, 0.25, 0.4479], ["O", "4c", 0.378, 0.25, 0.1629], ["O", "8d", 0.024, 0.5406, 0.2711], ["O", "8d", 0.2123, 0.061, 0.8702]], "relaxed_in": "r²SCAN", "starting_structure": "a measured one from the Crystallography Open Database"}, "ground_state": {"method": "r²SCAN", "program": "dft", "energy_above_hull_meV_per_atom": 0, "magnetic_order": "none"}, "notes_on_the_results": {"notes": ["On the potential's vacancy and saddle, r²SCAN found forces of 0.11 eV/Å (rms). Relaxing them in r²SCAN moved atoms by up to 0.03 Å. That took 1 step for the vacancy and 1 step for the saddle.", "No barrier is given for all three directions, since the search in the learned potential found no path in all three directions among the hops of up to 6.3 Å that it screened. It dropped 3 of those, for lying over about 5 eV halfway or for sliding to another resting place. Longer hops weren't tried.", "In the supercell the potential has 3.44 eV for the saddle that limits its own easiest path, and on the same structures, with no atom moved, a second potential, PET-OMat, has 3.35 eV.", "The search follows a limited number of forms and hops, and can miss a lower path. Of 4 candidate hops, 1 was followed to a saddle."]}, "run_times": {"this_property": ["The learned potential PET-MAD, relaxations and nudged elastic bands for a vacancy's hops, then single points of the smaller cell in PET-OMat (71 atoms, at least 1 path, minima and saddles relaxed again with 287 atoms): 3.1 min on 16 vCPUs (AMD EPYC).", "The learned potential PET-MAD, finite-difference Hessian to precondition DFT's steps, 2 runs (71 atoms): 77 s each on 4 vCPUs (AMD EPYC).", "r²SCAN single point, 4 runs (71 atoms, 1 k-point, charged cell): 18 to 20 s each on 4 vCPUs (AMD EPYC), summing to 77 s.", "Together these used 66 vCPU-minutes."]}}